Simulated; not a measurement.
{"formula": "Y2MoO6", "space_group": "P4_2/mnm", "property": "orbital make-up of the electronic states", "method": {"name": "r²SCAN, with Löwdin's projections of the states", "program": "our DFT code", "known_error": "In our tests on 61 crystals, our DFT code and VASP agreed within 0.05 eV on a centre and 1 point on a share nine times in ten, but another choice of orbitals often changes a share by 10 to 60% of itself, and typically moves a centre by 0.1 eV, or by 0.3 for an early metal's d and 0.7 for a metal's p."}, "notes": ["Our DFT code projects the states on free atoms' orbitals, made orthogonal by Löwdin's method, and our own script averages over energy, so counts and shares are approximate.", "A shell's centre is the mean energy of the middle 80% of its filled states, over all its element's atoms, and its marks are the means around their 10% and 90% points. Its count includes its share of the bonds, so a formally empty shell has one too.", "What a shell has below the lowest energy that is counted, as in the 2s bands of N, O and F, is left out, so its count can be short.", "Energies are from the valence-band top, and states are counted down to −12 eV. A shell may have gaps between its marks, so its centre is a mean and needn't be a level. Weight in a distant band can pull a mark far out, and the centre too.", "The shares of the highest filled and the lowest empty state are means over any states that are degenerate with them. Those within 0.3 eV can differ, since a flatter band nearby can outweigh that state.", "The rest of the states lies in shells that aren't named, such as most elements' outer s, or in no orbital, as between the atoms. Most metals' empty p shells aren't projected on, so their neighbours' counts and shares take in part of that weight.", "The d shell of Y is wide enough to take in part of the neighbours' states, so its weight in the filled states can be too high.", "The remaining notes are on the crystal's structure and ground state.", "The gap in r²SCAN is typically 20 to 30% too narrow, by our tests."], "caution": "The crystal's structure or ground state is in some doubt; see the notes after the results.", "structure": {"cell": {"a": 4.953, "c": 9.892}, "sites": [["Y", "4e", 0, 0, 0.3319], ["Mo", "2a", 0, 0, 0], ["O", "4f", 0.2741, 0.2741, 0], ["O", "8j", 0.3159, 0.3159, 0.3553]], "relaxed_in": "r²SCAN", "starting_structure": "a calculated one from the Alexandria database"}, "values": {"filled_shells": {"Y 4d": {"electrons_per_atom": 1.1, "centre_eV": -2.87, "lower_mark_eV": -4.8, "upper_mark_eV": -1.2}, "Mo 4d": {"electrons_per_atom": 3.3, "centre_eV": -4.4, "lower_mark_eV": -5.1, "upper_mark_eV": -3.2}, "O 2p": {"electrons_per_atom": 4.9, "centre_eV": -2.26, "lower_mark_eV": -4.6, "upper_mark_eV": -0.7}}, "shares_within_0.3_eV_of_the_valence_band_top_percent": {"O 2p": 98, "Y 4d": 1, "the rest": 1}, "shares_within_0.3_eV_of_the_conduction_band_bottom_percent": {"Mo 4d": 62, "O 2p": 25, "Y 4d": 9, "the rest": 5}, "shares_of_the_highest_filled_state_percent": {"O 2p": 99}, "shares_of_the_lowest_empty_state_percent": {"Mo 4d": 58, "O 2p": 21, "Y 4d": 18, "the rest": 2}}, "ground_state": {"method": "r²SCAN", "program": "our DFT code", "energy_above_hull_meV_per_atom": 127, "magnetic_order": "none"}, "notes_on_the_results": {"notes": ["The remaining notes are on the crystal's structure and ground state.", "The crystal lies 127 meV per atom above another structure of this formula, a measured one (COD 1533443) in space group C2/c."]}, "run_times": {"this_property": ["Our DFT code, r²SCAN single point with density of states (18 atoms, 75 k-points, 726-point k-mesh for the density of states): 13 s on 16 vCPUs (AMD EPYC)."]}}